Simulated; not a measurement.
{"material": "amorphous Zr₅₀Hf₄₂La₈ oxide", "nominal_atomic_percent": {"Hf": 14.19, "La": 2.7, "O": 66.22, "Zr": 16.89}, "how_its_cells_were_made": "The learned potential PET-MAD-S 1.6 cooled 6 melts of about 99 atoms (starting temperature 4000 to 4500 K) at 88 to 300 K/ps, with its pressure corrected to DFT's, to 45% of their starting temperature, and then to 300 K in a few ps. VASP, in r²SCAN+rVV10 without spin, then relaxed each glass's atoms and volume at 0 K. Springs kept the hot anions from pairing. So fast a quench leaves more disorder than a real glass has, and the composition may really crystallise or unmix.", "cells": 6, "density": {"method": "The volume that VASP's r²SCAN+rVV10 gave after the learned potential's quench.", "known_error": "It was 4% from the measured density (root mean square) in 45 oxide glasses and dense films.", "g_per_cm3": 7.22}, "thermal_conductivity": {"method": "Calculated by the harmonic theory of Allen and Feldman, in r²SCAN+rVV10 without spin, by our plane-wave PAW DFT code. That relaxed each cell's atoms again at its volume, to 0.003 eV/Å, and found its force constants by perturbation theory, at 500 eV and Γ. They were interpolated to 4×4×4 wavevectors, with the long-ranged forces of the Born charges. A mode's diffusivity sums its couplings to the others by the heat flux, and we gave that sum's delta function a Gaussian's standard deviation of 1.1 meV, which is four spacings of the lower half of the modes. The modes have Bose–Einstein statistics, and the structure is frozen at every temperature. Anharmonicity, the long free paths of sound waves, any electrons' heat and a film's interfaces are left out.", "known_error": "It usually reads low, and it failed its check on films. For about 55 bulk oxide glasses at room temperature, it gave a median 0.8 of the measured value, and 0.65 to 1.1 for eight in ten. About a quarter of those were measured as diffusivities, which we multiplied by our own heat capacities. For 19 oxide and nitride films the median was 0.8 too, but that range was 0.5 to 1.6, and it predicted the changes between one laboratory's films no better than assuming none. In–Zn and In–Ga–Zn oxides read 0.45 to 0.75, and no oxide of Hf or Zr could be checked. Other temperatures are nearly unchecked, and the cold values can be much lower still, as Si₃N₄'s was at 100 K.", "numerical_tests": "In tests on three to fourteen oxide cells each, other k-points, a higher cutoff or HSE06 moved the value at 300 K by under 2%. Twice the atoms moved Al₂O₃'s by 2%, and SiO₂'s by −1 ± 8%. VASP's force constants, with our own sum, agreed within 3% in two cells.", "cautions": ["Some of these results are doubtful; see the notes after them."], "at_300_k_w_per_m_k": 0.908, "its_standard_error_over_the_cells": 0.02, "by_cell_at_300_k_w_per_m_k": {"1": 0.866, "2": 0.841, "3": 0.93, "4": 0.978, "5": 0.879, "6": 0.953}, "thermal_diffusivity_at_300_k_mm2_per_s": 0.363, "by_temperature_w_per_m_k": {"100 K": 0.439, "150 K": 0.618, "200 K": 0.749, "250 K": 0.842, "300 K": 0.908, "400 K": 0.988, "500 K": 1.03, "600 K": 1.06}, "notes_on_the_results": {"cautions": ["In cell 3, some interpolated modes away from Γ are imaginary, and are left out."]}}, "minimum_thermal_conductivity": {"method": "Cahill and Pohl's formula, for comparison, with the speeds of sound from Voigt's averages of VASP's r²SCAN+rVV10 elastic constants. For those a learned potential proposed how the ions follow a strain.", "known_error": "For about 75 oxides and nitrides, the value at 300 K was a median 1.0 times the measured one, and 0.7 to 1.6 for eight in ten. Such cells' Young's moduli average about a fifth under the measured ones, so the speeds are probably a tenth low.", "longitudinal_and_transverse_speeds_km_per_s": [5.13, 2.63], "at_300_k_w_per_m_k": 0.95, "at_high_temperature_w_per_m_k": 1.1}, "thermodynamics": {"method": "Our harmonic sums over the same r²SCAN+rVV10 modes of our DFT code, at constant volume.", "known_error": "They weren't checked against measurements. They leave out anharmonicity, expansion, the glass transition and the configurational entropy.", "heat_capacity_j_per_g_k": {"100 K": 0.142, "150 K": 0.216, "200 K": 0.273, "250 K": 0.316, "300 K": 0.346, "400 K": 0.385, "500 K": 0.406, "600 K": 0.419}, "vibrational_entropy_at_300_k_j_per_k_and_mole_of_atoms": 20.0, "zero_point_energy_mev_per_atom": 66.6}, "vibrations": {"method": "Our sums over the same harmonic r²SCAN+rVV10 modes and Allen–Feldman diffusivities of our DFT code, with the cells pooled. A participation ratio is 1 where all atoms share a mode's energy equally.", "known_error": "They weren't checked against measurements. In four cells of various glasses, VASP's wavenumbers agreed within about 5 cm⁻¹ (root mean square). So small a cell describes the lowest band poorly, and overstates a localised mode's participation ratio.", "columns": ["per cent of the modes", "their mean diffusivity in mm²/s", "per cent of the conductivity at 300 K", "their mean participation ratio at Γ", "per cent of the infrared intensity at Γ, by the Born charges of every cell"], "by_wavenumber_per_cm": {"0 to 50": [1.6, 0.957, 5.6, 0.21, 0.1], "50 to 100": [7.0, 0.522, 13.0, 0.23, 0.7], "100 to 150": [9.8, 0.415, 14.1, 0.28, 1.9], "150 to 200": [8.9, 0.385, 11.6, 0.36, 4.2], "200 to 250": [8.8, 0.34, 9.9, 0.4, 6.9], "250 to 300": [8.4, 0.316, 8.3, 0.39, 12.7], "300 to 350": [7.5, 0.319, 7.1, 0.39, 15.2], "350 to 400": [7.4, 0.32, 6.6, 0.38, 15.8], "400 to 450": [7.3, 0.325, 6.1, 0.37, 11.7], "450 to 500": [7.4, 0.314, 5.5, 0.34, 10.8], "500 to 550": [6.7, 0.293, 4.3, 0.33, 7.9], "550 to 600": [5.4, 0.286, 3.1, 0.3, 5.0], "600 to 650": [3.7, 0.245, 1.6, 0.28, 2.7], "650 to 700": [3.2, 0.27, 1.4, 0.29, 1.3], "700 to 750": [3.6, 0.248, 1.3, 0.23, 1.5], "750 to 800": [2.5, 0.16, 0.5, 0.15, 1.1], "800 to 850": [0.8, 0.053, 0.0, 0.07, 0.5]}}, "dielectric_response": {"method": "Perturbation theory in r²SCAN+rVV10 by our DFT code, on a shifted 2×2×2 mesh, with the ions' part from the harmonic modes at Γ. One soft mode can dominate that part in a cell, so these are medians over every cell.", "known_error": "These weren't themselves checked against measurements. In 356 oxide cells both constants were a median 2% above those of a method in VASP, whose static constant erred by about 25% against measured oxides. That one was 1.6 to 1.8 times too high for five of nine films with much La or Zr, and only 0.4 to 0.6 of the four highest measured constants, those of Nb₂O₅, SrTa₂O₆, LaLuO₃ and a bismuth borate.", "electronic_dielectric_constant": 4.52, "static_dielectric_constant": 24.3, "mean_born_charges_e": {"Hf": 4.98, "La": 4.33, "O": -2.54, "Zr": 5.14}}, "notes_on_the_results": {"remarks": ["2 of the 6 melts showed Bragg peaks at first, and ended amorphous only when cooled again, faster."]}, "run_times": ["r²SCAN+rVV10 relaxation, perturbation theory with a field and Allen–Feldman sums in our DFT code, 6 runs (98 to 100 atoms): 654 to 809 s each on 16 vCPUs (AMD EPYC)."]}